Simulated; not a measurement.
{"formula": "Zn3PCl3", "space_group": "Pm", "property": "orbital make-up of the electronic states", "method": {"name": "r²SCAN+rVV10, with Löwdin's projections of the states", "program": "our DFT code", "known_error": "In our tests on 61 crystals, our DFT code and VASP agreed within 0.05 eV on a centre and 1 point on a share nine times in ten, but another choice of orbitals often changes a share by 10 to 60% of itself, and typically moves a centre by 0.1 eV, or by 0.3 for an early metal's d and 0.7 for a metal's p."}, "notes": ["Our DFT code projects the states on free atoms' orbitals, made orthogonal by Löwdin's method, and our own script averages over energy, so counts and shares are approximate.", "A shell's centre is the mean energy of the middle 80% of its filled states, over all its element's atoms, and its marks are the means around their 10% and 90% points. Its count includes its share of the bonds, so a formally empty shell has one too.", "In our tests against measurement (in arXiv:1505.05245 and arXiv:2007.11150), r²SCAN put the d states of Zn and Cd 1.6 to 3.2 eV too high.", "Energies are from the valence-band top, and states are counted down to −17 eV. A shell may have gaps between its marks, so its centre is a mean and needn't be a level. Weight in a distant band can pull a mark far out, and the centre too.", "The shares of the highest filled and the lowest empty state are means over any states that are degenerate with them. Those within 0.3 eV can differ, since a flatter band nearby can outweigh that state.", "The remaining notes are on the crystal's structure and ground state.", "The gap in r²SCAN+rVV10 is typically 20 to 30% too narrow, by our tests."], "caution": "Some of these results are doubtful; see the notes after them.", "values": {"filled_shells": {"Zn 3d": {"electrons_per_atom": 10.0, "centre_eV": -6.81, "lower_mark_eV": -7.2, "upper_mark_eV": -5.8}, "P 3p": {"electrons_per_atom": 4.7, "centre_eV": -2.13, "lower_mark_eV": -5.9, "upper_mark_eV": -0.8}, "Cl 3p": {"electrons_per_atom": 5.7, "centre_eV": -4.06, "lower_mark_eV": -6.5, "upper_mark_eV": -2.5}}, "shares_within_0.3_eV_of_the_valence_band_top_percent": {"P 3p": 84, "Zn 3d": 7, "Cl 3p": 4, "the rest": 6}, "shares_within_0.3_eV_of_the_conduction_band_bottom_percent": {"Cl 3p": 8, "P 3p": 6, "the rest": 87}, "shares_of_the_highest_filled_state_percent": {"P 3p": 84, "Zn 3d": 7, "Cl 3p": 4, "the rest": 4}, "shares_of_the_lowest_empty_state_percent": {"Cl 3p": 6, "P 3p": 4, "the rest": 90}}, "structure": {"cell": {"a": 6.364, "b": 3.927, "c": 6.586, "beta": 88.13}, "sites": [["Zn", "1a", 0, 0, 0], ["Zn", "1a", 0.5054, 0, 0.7334], ["Zn", "1b", 0.0517, 0.5, 0.5551], ["P", "1a", 0.155, 0, 0.6868], ["Cl", "1a", 0.6425, 0, 0.0517], ["Cl", "1b", 0.1031, 0.5, 0.1896], ["Cl", "1b", 0.6628, 0.5, 0.5694]], "relaxed_in": "r²SCAN+rVV10", "starting_structure": "a calculated one, made by putting other elements into a structure from the Materials Project or the Crystallography Open Database and relaxing it with the learned potential PET-OMat"}, "ground_state": {"method": "r²SCAN+rVV10", "program": "our DFT code", "energy_above_hull_meV_per_atom": 3, "magnetic_order": "none"}, "notes_on_the_results": {"notes": ["The rest of the states lies in shells that aren't named, such as most elements' outer s, or in no orbital, as between the atoms. At the conduction-band bottom it is so large that the named shells are a poor description. Most metals' empty p shells aren't projected on, so their neighbours' counts and shares take in part of that weight.", "The remaining notes are on the crystal's structure and ground state.", "Learned potentials relaxed some other structures of this formula and put them higher, and DFT didn't calculate them, so one may still be lower."]}, "run_times": {"this_property": ["Our DFT code, r²SCAN+rVV10 single point with density of states (7 atoms, 112 k-points, 1,134-point k-mesh for the density of states): 38 s on 16 vCPUs (Intel Xeon)."]}}